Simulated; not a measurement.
{"material": "ScAs on CdTe(001)", "family": "semiconductors under one contact", "design": {"semiconductor": "CdTe", "face": "(001)", "contact": "ScAs"}, "name": "ScAs on CdTe(001)", "semiconductor": "CdTe", "semiconductor_face": "(001)", "contact": "ScAs", "contact_structure": "rock salt", "contact_space_group": "Fm-3m", "spin": "none, so any magnetic order is left out", "terminating_element": null, "segregated_element": null, "method": "Periodic cells of alternating semiconductor and contact, each with two interfaces and its own orientation of the contact, which takes the strain. The learned potential PET-MAD chose each cell's endings and arrangement. Our DFT code then relaxed all but the semiconductor's middle in r²SCAN (PAW, 480 eV). A barrier joins r²SCAN's Fermi level to the bulk's HSE06 band edges through the electrostatic potential in that middle, with spin–orbit coupling in the valence edge. It and the interface energy are means of the cell's two interfaces. The interface energy is against the bulk semiconductor and the strained contact, whose strain energy is the learned potential's, at the chemical potentials given, which are in the middle of any range that is left free, and against the pure element for any added atoms. That with no reservoir has each cell at the potentials that favour it least, of those that the two crystals allow. A relaxation has settled once its forces are under 0.12 eV/Å and the next step promises under 0.03 eV, or once they are under 0.35 eV/Å and two steps have gained under 0.03 eV.", "check_against_measurements": {"summary": "The calculated electron barriers were compared with 84 published values, for cleanly laid metals and a few silicides on 16 semiconductors, and their difference between two semiconductors under one contact was 0.42 eV off (root mean square), or 0.38 eV without two partly finished cases. Diamond, SiC, GaN and ZnO were then set aside, as their barriers had been 0.6 to 1.2 eV off in separate checks of changing the contact, and on the other eleven it was 0.30 eV off, against 0.58 eV for predicting none, with barriers that were 0.16 eV too low on average, and nearly 0.4 eV on ZnS, ZnTe and CdTe. The difference between two contacts on one III–V crystal was worse than predicting none, and so was that between two nitrides or other such compounds on Si or Ge. On Ge, counting a later comparison, six of the seven contacts that were calculated under 0.35 eV measure 0.49 to 0.60. The ordered alloys, InAs, GaSb, AlSb, AlP, BP, BAs, BeTe, CdSe, the polar faces of CdS, compound contacts on any of these but Si and Ge, hole barriers, interface energies and the effect of changing the face are unchecked.", "properties": {"electron barrier": {"bar": "missed, with an error in a change of 0.42 eV, against a bar of 0.40 and 1.50 for predicting no change, once two partly finished cases are counted", "least_change_taken_as_resolved": "0.45 eV"}}, "failed": {"a barrier's change between two contacts on one III–V crystal": "an error in a change of 0.22 eV, against a bar of 0.40 and 0.17 for predicting no change", "a barrier's change between two nitrides or other such compounds on Si or Ge": "an error in a change of 0.36 eV, against a bar of 0.40 and 0.26 for predicting no change"}}, "notes": ["arsenic's chemical potential is against its layers as r²SCAN relaxed them, which lie much further apart than in grey arsenic", "every interface is clean and at 0 K; the search lets the outer 3 to 4 Å of each crystal mix, which for a reactive metal can take up most or all of the contact, as that may be only 11 Å thick", "the search is short and can miss the lowest arrangement, and the barriers have no image lowering or band bending", "the k-mesh is shifted to leave out the zone's centre, so states at a band's very edge aren't sampled; a negative barrier means that the Fermi level lies in the band, and its size is rough", "VASP supplied the band edges' small steps from the k-mesh to the true extrema, and the spin–orbit shift"], "caution": "Some of these results are doubtful; see the notes after them.", "electron_barrier_eV": 1.0, "hole_barrier_eV": 0.25, "hse06_band_gap_eV": 1.24, "interface_energy_J_per_m2": -0.04, "interface_energy_with_no_reservoir_J_per_m2": 1.38, "values_are": "means over the cells", "cells_without_a_result": 0, "barrier_standard_error_eV": 0.29, "barrier_standard_error_is": "from the difference between a cell's two interfaces", "chemical_potentials_against_the_elements_eV": {"Cd": -0.57, "Te": -0.57, "Sc": -1.61, "As": -1.61}, "cells": [{"contact_face": "(111)", "contact_strains_percent": [1.7, -2.2], "area_angstrom2": 64.6, "formula": "As20Cd20Sc25Te26", "electron_barrier_eV": 1.0, "hole_barrier_eV": 0.25, "interface_energy_J_per_m2": -0.04, "rough_electron_barriers_at_the_semiconductors_upper_and_lower_faces_from_the_field_in_its_middle_eV": [1.29, 0.71], "k_mesh": [4, 4, 1], "largest_force_eV_per_angstrom": 0.022, "relaxation_settled": true, "thickest_mixed_layer_angstrom": 0.0, "contact_atoms": 45, "contact_atoms_over_3.6_angstrom_from_the_semiconductors": 35, "structure_from_the_learned_potential": {"lattice_angstrom": [[4.639, 4.639, 0.0], [-9.278, 4.639, 0.0], [-1.209, 2.621, 39.762]], "species": ["Sc", "Sc", "Sc", "Sc", "Sc", "As", "As", "As", "As", "As", "Sc", "Sc", "Sc", "Sc", "Sc", "Te", "Te", "Te", "Te", "Cd", "Cd", "Cd", "Te", "Te", "Te", "Cd", "Cd", "Cd", "Te", "Te", "Te", "Cd", "Cd", "Cd", "Te", "Te", "Te", "Cd", "Cd", "Cd", "Te", "Te", "Te", "Cd", "Cd", "Cd", "Te", "Te", "Te", "Cd", "Cd", "Cd", "Te", "Te", "Te", "Cd", "Cd", "Te", "Te", "Te", "Te", "Sc", "Sc", "Sc", "Sc", "Sc", "As", "As", "As", "As", "As", "Sc", "Sc", "Sc", "Sc", "Sc", "As", "As", "As", "As", "As", "Sc", "Sc", "Sc", "Sc", "Sc", "As", "As", "As", "As", "As"], "cartesian_positions_angstrom": [[0.76, 6.263, -16.715], [-0.141, 2.557, -16.71], [-5.714, 8.096, -16.696], [-2.955, 5.332, -16.684], [-6.661, 4.395, -16.678], [-1.668, 1.01, -15.134], [-0.808, 4.711, -15.108], [-4.531, 3.778, -15.076], [-7.266, 6.542, -15.063], [-3.566, 7.482, -15.037], [1.394, 4.145, -13.661], [-2.403, 3.128, -13.602], [-8.839, 4.983, -13.545], [-5.104, 5.913, -13.458], [-1.39, 6.832, -13.455], [3.397, 3.458, -11.741], [0.823, 6.148, -11.763], [-2.86, 5.178, -11.651], [-6.759, 4.388, -11.561], [-0.183, 2.885, -11.36], [-9.016, 4.45, -9.509], [-4.631, 4.533, -9.454], [-0.014, 2.359, -8.442], [0.02, 6.701, -8.246], [-4.572, 6.851, -7.907], [-2.346, 2.332, -6.625], [-2.082, 6.965, -6.475], [2.19, 2.34, -6.568], [-2.32, 4.639, -4.92], [-6.959, 4.639, -4.92], [2.32, 4.639, -4.92], [0.0, 0.0, -3.28], [0.0, 4.639, -3.28], [-4.639, 4.639, -3.28], [0.0, 2.32, -1.64], [0.0, 6.959, -1.64], [-4.639, 6.959, -1.64], [-2.32, 6.959, 0.0], [2.32, 2.32, 0.0], [-2.32, 2.32, 0.0], [-6.959, 4.639, 1.64], [2.32, 4.639, 1.64], [-2.32, 4.639, 1.64], [0.0, 4.639, 3.28], [-4.639, 4.639, 3.28], [0.0, 0.0, 3.28], [0.0, 6.959, 4.92], [-4.639, 6.959, 4.92], [0.0, 2.32, 4.92], [2.32, 2.256, 6.656], [-2.322, 2.133, 6.505], [-2.323, 7.188, 6.569], [-2.307, 4.632, 7.934], [2.511, 4.612, 8.237], [-7.166, 4.651, 8.431], [0.04, 4.648, 9.416], [-4.633, 4.553, 9.454], [0.211, 6.846, 11.601], [-0.577, 2.972, 11.709], [-3.528, 5.946, 11.768], [3.089, 3.896, 11.811], [-2.203, 1.475, 13.474], [-1.302, 5.222, 13.474], [-4.859, 4.211, 13.638], [1.429, 2.607, 13.672], [-4.25, 7.901, 13.701], [-1.945, 7.371, 15.079], [-2.814, 3.644, 15.12], [-0.08, 0.884, 15.123], [0.824, 4.657, 15.146], [-5.709, 6.357, 15.154], [-7.232, 4.856, 16.737], [0.208, 6.76, 16.737], [-3.484, 5.81, 16.74], [-0.701, 3.03, 16.742], [2.994, 3.97, 16.758], [1.443, 2.403, 18.321], [-4.137, 7.958, 18.32], [-1.34, 5.196, 18.31], [-2.27, 1.482, 18.314], [-5.054, 4.264, 18.317], [-2.893, 3.64, 19.898], [0.816, 4.562, 19.902], [-5.686, 6.411, 19.909], [-1.968, 7.346, 19.901], [-0.115, 0.851, 19.906], [-0.738, 3.007, 21.487], [2.965, 3.933, 21.495], [-3.526, 5.797, 21.487], [0.198, 6.727, 21.482], [-7.246, 4.862, 21.492]]}, "structure_relaxed_in_r2scan": {"lattice_angstrom": [[4.639, 4.639, 0.0], [-9.278, 4.639, 0.0], [-1.218, 2.616, 39.732]], "species": ["Sc", "Sc", "Sc", "Sc", "Sc", "As", "As", "As", "As", "As", "Sc", "Sc", "Sc", "Sc", "Sc", "Te", "Te", "Te", "Te", "Cd", "Cd", "Cd", "Te", "Te", "Te", "Cd", "Cd", "Cd", "Te", "Te", "Te", "Cd", "Cd", "Cd", "Te", "Te", "Te", "Cd", "Cd", "Cd", "Te", "Te", "Te", "Cd", "Cd", "Cd", "Te", "Te", "Te", "Cd", "Cd", "Cd", "Te", "Te", "Te", "Cd", "Cd", "Te", "Te", "Te", "Te", "Sc", "Sc", "Sc", "Sc", "Sc", "As", "As", "As", "As", "As", "Sc", "Sc", "Sc", "Sc", "Sc", "As", "As", "As", "As", "As", "Sc", "Sc", "Sc", "Sc", "Sc", "As", "As", "As", "As", "As"], "cartesian_positions_angstrom": [[0.762, 6.261, -16.71], [-0.141, 2.551, -16.702], [-5.712, 8.098, -16.691], [-2.955, 5.33, -16.682], [-6.657, 4.393, -16.672], [-1.675, 1.001, -15.126], [-0.802, 4.71, -15.111], [-4.513, 3.779, -15.074], [-7.265, 6.541, -15.063], [-3.56, 7.486, -15.033], [1.382, 4.129, -13.664], [-2.383, 3.127, -13.606], [-8.84, 4.979, -13.547], [-5.114, 5.902, -13.455], [-1.382, 6.82, -13.46], [3.382, 3.468, -11.745], [0.85, 6.142, -11.767], [-2.857, 5.18, -11.656], [-6.759, 4.378, -11.576], [-0.191, 2.858, -11.357], [-9.059, 4.49, -9.513], [-4.628, 4.53, -9.449], [-0.015, 2.395, -8.434], [0.016, 6.692, -8.255], [-4.57, 6.866, -7.932], [-2.364, 2.332, -6.612], [-2.084, 6.966, -6.474], [2.204, 2.335, -6.56], [-2.32, 4.639, -4.92], [-6.959, 4.639, -4.92], [2.32, 4.639, -4.92], [0.0, 0.0, -3.28], [0.0, 4.639, -3.28], [-4.639, 4.639, -3.28], [0.0, 2.32, -1.64], [0.0, 6.959, -1.64], [-4.639, 6.959, -1.64], [-2.32, 6.959, 0.0], [2.32, 2.32, 0.0], [-2.32, 2.32, 0.0], [-6.959, 4.639, 1.64], [2.32, 4.639, 1.64], [-2.32, 4.639, 1.64], [0.0, 4.639, 3.28], [-4.639, 4.639, 3.28], [0.0, 0.0, 3.28], [0.0, 6.959, 4.92], [-4.639, 6.959, 4.92], [0.0, 2.32, 4.92], [2.318, 2.268, 6.648], [-2.325, 2.126, 6.502], [-2.322, 7.197, 6.565], [-2.314, 4.633, 7.94], [2.533, 4.615, 8.251], [-7.174, 4.661, 8.434], [0.048, 4.636, 9.392], [-4.642, 4.573, 9.455], [0.225, 6.848, 11.619], [-0.573, 2.97, 11.712], [-3.528, 5.956, 11.773], [3.085, 3.885, 11.817], [-2.184, 1.476, 13.485], [-1.288, 5.231, 13.473], [-4.855, 4.215, 13.635], [1.43, 2.597, 13.679], [-4.238, 7.903, 13.698], [-1.941, 7.375, 15.073], [-2.816, 3.646, 15.118], [-0.074, 0.879, 15.121], [0.826, 4.646, 15.148], [-5.7, 6.362, 15.14], [-7.229, 4.86, 16.734], [0.22, 6.768, 16.736], [-3.484, 5.805, 16.74], [-0.694, 3.041, 16.745], [2.995, 3.97, 16.757], [1.446, 2.4, 18.306], [-4.137, 7.955, 18.306], [-1.34, 5.197, 18.294], [-2.268, 1.48, 18.293], [-5.054, 4.264, 18.305], [-2.897, 3.639, 19.89], [0.813, 4.558, 19.893], [-5.687, 6.412, 19.895], [-1.97, 7.347, 19.887], [-0.116, 0.848, 19.892], [-0.74, 3.003, 21.468], [2.963, 3.932, 21.48], [-3.527, 5.795, 21.473], [0.197, 6.72, 21.466], [-7.249, 4.86, 21.478]]}}], "notes_on_the_results": {"notes": ["in cell 1 the two interfaces together are rich in the semiconductor's anions, as the search could choose among a face's endings and add atoms; a real contact with fewer to draw on could have another barrier", "at hole barriers under −0.04 eV the Fermi level is inside r²SCAN's own valence band, whose holes may hold the barrier up", "a negative interface energy may mean that the two crystals gain by reacting, or may come from where a free chemical potential was put in its range. The barrier is that of the arrangements found, and another search could give a different one", "the search could add or remove atoms at the chemical potentials given, as if from a reservoir, and the interface energy includes what that gained; had the two crystals been their only source, with pure elements left over, the same cells would give 1.38 J/m², or less if those elements reacted in turn", "the calculated gap is 0.2 to 0.4 eV narrower than the measured one"]}, "run_times": ["structure search with the learned potential PET-MAD (91 atoms): 629 s on 16 vCPUs (AMD EPYC).", "r²SCAN relaxation in our DFT code (91 atoms): 98 s on 16 vCPUs (AMD EPYC).", "r²SCAN single point in our DFT code (91 atoms): 518 s on 16 vCPUs (AMD EPYC)."]}